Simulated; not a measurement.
{"formula": "ZrMnAu4", "space_group": "P4/mmm", "property": "relaxed structure and formation energy", "method": {"name": "r²SCAN", "program": "our DFT code", "known_error": "On magnetic metals in our tests, it missed measured formation enthalpies by 0.08 eV per atom and volumes by 2% on average. Its competing phases and elements may have used any of our builds. Put on one zero, their energies agreed within 0.13 meV per atom in nine of ten, but about one magnetic run in fifty ended in another state."}, "notes": ["A learned potential took the relaxation's first steps, and DFT finished it. No distortion of lower symmetry was looked for, except any that an order of spins or orbitals brings, so the crystal may be unstable against one.", "The values with spin–orbit coupling rest on a further run, with no atom moved and the spins started along c. All the others leave it out. In our tests on six compounds, our DFT code and VASP differed by 0.01 eV per atom on average in the coupling's effect on the formation energy.", "The hull is built from a list of measured and predicted phases of these elements, in the same method. Most of those were relaxed by a learned potential and then loosely by DFT, which in a few left the potential's cell as it was.", "In our tests the cohesive energies of 22 transition metals missed by 0.4 eV per atom on average, and a compound carries its elements' errors in proportion.", "The states at the Fermi level are averaged over about 0.1 eV.", "A label such as Au1 counts that element's sites, in the structure's order.", "The formation energy is relative to ω-Zr (lower in r²SCAN than its usual form), antiferromagnetic δ-Mn (lower in r²SCAN than its usual form) and fcc Au.", "Our list of phases has no other structure of this formula, so none was compared.", "r²SCAN can give a metal moments that are too large, or that the real one lacks, and can choose the wrong order."], "values": {"formation_energy_eV_per_atom": -0.449, "energy_above_hull_meV_per_atom": 31, "cohesive_energy_eV_per_atom": 4.22, "band_gap_eV": 0.0, "states_at_fermi_level_per_eV_per_atom": 0.39, "unenhanced_sommerfeld_coefficient_mJ_per_K2_per_mol_of_atoms": 0.93, "density_g_per_cm3": 14.45, "volume_Å3_per_atom": 17.89, "magnetic_order": "ferromagnetic", "kind_of_order_is_decided_in_this_method": true, "net_moment_μB_per_formula_unit": 3.85, "formation_energy_with_spin_orbit_eV_per_atom": -0.47, "band_gap_with_spin_orbit_eV": 0.0, "states_at_fermi_level_with_spin_orbit_per_eV_per_atom": 0.44, "dimensions_of_bonding": 3, "is_polar": false, "nearest_neighbours_Å": {"Au–Au": 2.78, "Mn–Au": 2.84, "Zr–Au": 2.9}, "neighbours": {"Zr": "10 Au (8 at 2.90 and 2 at 3.01 Å) and 4 Zr at 3.49 Å", "Mn": "10 Au (8 at 2.84 and 2 at 2.87 Å)", "Au1": "5 Au (1 at 2.78 and 4 at 2.88 Å), 4 Mn at 2.84 Å and 1 Zr at 3.01 Å", "Au2": "1 Mn at 2.87 Å, 5 Au (4 at 2.88 and 1 at 3.05 Å) and 4 Zr at 2.90 Å"}, "shortest_distances_of_other_pairs_Å": {"Mn–Mn": 3.49}, "lowest_mixture_of_other_formulas": [{"formula": "ZrAu3", "space_group": "Pmmn", "share_of_atoms": 0.667, "formation_energy_eV_per_atom": -0.548, "structure_is_from": "the Materials Project"}, {"formula": "MnAu", "space_group": "P4/mmm", "share_of_atoms": 0.333, "formation_energy_eV_per_atom": -0.345, "structure_is_from": "the Materials Project"}], "energy_above_that_mixture_meV_per_atom": 31}, "structure": {"cell": {"a": 3.493, "c": 8.799}, "sites": [["Zr", "1a", 0, 0, 0], ["Mn", "1d", 0.5, 0.5, 0.5], ["Au", "2g", 0, 0, 0.3418], ["Au", "2h", 0.5, 0.5, 0.1734]], "relaxed_in": "r²SCAN", "before_relaxation": {"source": "a calculated one from the Open Quantum Materials Database", "space_group": "P4/mmm", "cell": {"a": 3.516, "c": 8.857}, "sites": [["Zr", "1a", 0, 0, 0], ["Mn", "1d", 0.5, 0.5, 0.5], ["Au", "2g", 0, 0, 0.3419], ["Au", "2h", 0.5, 0.5, 0.1725]]}}, "run_times": {"relaxation_and_ground_state": ["The learned potential PET-OMat, first guess at the structure, which DFT may not use (6 atoms): 6 s on 4 vCPUs (AMD EPYC).", "Our DFT code, r²SCAN single point, 11 runs (spin-polarised): from 9 s (6 atoms, 100 k-points) to 48 s (12 atoms, 144 k-points, light settings) on 4 vCPUs (AMD EPYC), summing to 4.0 min.", "Our DFT code, r²SCAN single point, 4 runs (spin-polarised): from 21 s (12 atoms, 392 k-points) to 38 s (24 atoms, 196 k-points) on 16 vCPUs (AMD EPYC), summing to 2.0 min.", "Our DFT code, r²SCAN relaxation, 3 runs (spin-polarised): from 10 s (6 atoms, 384 k-points, 5 steps) to 90 s (24 atoms, 196 k-points, 5 steps) on 16 vCPUs, summing to 2.0 min.", "Our DFT code, r²SCAN single point with band energies (6 atoms, 784 k-points, bands at 205 k-points, spin-polarised): 19 s on 16 vCPUs (AMD EPYC).", "Our DFT code, r²SCAN single point with density of states (6 atoms, 216 k-points, 1,728-point k-mesh for the density of states, spin-polarised): 26 s on 4 vCPUs (AMD EPYC).", "Our DFT code, r²SCAN+SOC single point with density of states (6 atoms, 216 k-points, 1,728-point k-mesh for the density of states): 28 s on 16 vCPUs (AMD EPYC).", "Together these used 95 vCPU-minutes."]}}